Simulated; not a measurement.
{"film": "amorphous Ga₂O₃", "defect": "an oxygen vacancy", "series": "Oxygen vacancies in amorphous Ga₂O₃, from site to site", "method": "Plane-wave PAW DFT in our DFT code, at the one k-point (¼, ¼, ¼) and at the film's own fixed lattice. r²SCAN found the structures, with the middle of a smooth cutoff at 330 eV in the searches and then at 540 eV. HSE06, DD-PBE0 and HISS are single points at those structures, at 510 eV. DD-PBE0 has 1/ε∞ = 0.307 of exact exchange, by the film's calculated ε∞, and HISS is a double range-separated hybrid. An even number of electrons was relaxed without spin, and then tested for a lower magnetic state in r²SCAN, but in the hybrids only at saddles with a narrow gap. \"HSE06, relaxed\" is no single point, but has each structure converged again in HSE06. At each charge DFT relaxed starting structures about the site, and for a full shell that stayed there a learned potential proposed more. The lowest form at the site was taken, which needn't be the lowest in the cell. Where hops were searched, it then settled, step by step, into any lower minimum that it reaches with its electrons kept, either over less than 0.2 eV or, if that minimum is no hop away, by a way no higher than its lowest hop. Values are for the settled form unless they say otherwise. A vacancy lies at that O site of the perfect film which is left over when all O are matched to those by the least movement, so it can move while trapped electrons stay on some of the same metals. An ionised one often settles at another site, and its main level then includes that move. Annealing, which wasn't done, would let an ionised one find lower sites and the glass close up further about it, and so raise its levels. A formation energy has the Fermi level at the conduction edge, counts O from ½O₂ and H from ½H₂ at rest, and has Kumagai and Oba's correction for a charge's images. A level (q/q′) is the Fermi level at which those charges tie. Levels are counted from the same method's conduction edge in the perfect cell, with its atoms at rest, so a negative one is in the gap and a positive one in the band. That edge is at Γ, from a 2×2×2 mesh. Electrons that spread over more than a quarter of the atoms are the band's, and give no value. Atoms' shares and charges, lengths and harmonic wavenumbers are r²SCAN's. A free energy adds the ideal gas and three modes for each atom that comes or goes, and no other change in the film's vibrations or edges. To see whether the glass itself had relaxed, each full shell's form was undone, with any missing O put back in the best of up to 25 holes. A form one hop away wasn't, and may include such a gain. It's the end of one of the lowest few hops, and others may end lower. In, Ga and Zn count as bonded to O within 2.65, 2.35 and 2.5 Å, and to H within 2.45, 2.2 and 2.25. A bond to O is broken or made if it passes that by 0.15 Å on both sides. Coordinates are in Å from the O, the vacant site, the H or the middle of two H.", "film's_making": "The film is modelled by 8 cubic, periodic and stoichiometric cells of 180 atoms, with no surface and no hydrogen of their own. A learned potential cooled each from a melt, at 10 K/ps from 1,900 to 700 K, at no pressure. r²SCAN relaxed the cells to zero pressure, though a cube keeps a shear stress of about 1 GPa, and aged them: it put a vacancy (neutral, and +2) or a proton at each O, or a hydride beside each metal atom, relaxed, undid that and relaxed again, and kept any form that was over 0.04 eV lower with no O–O or metal–metal bond. A wider search can still find lower ones. A sputtered or ALD film isn't made so, and its structure may differ.", "known_errors": "At 34 sites r²SCAN's search was repeated with twice the effort and another seed. Of their 60 forms, 49 kept their energy within 0.05 eV. Seven came out lower, by up to 0.4 eV (about 30% of r²SCAN's gap), and four higher, by up to 0.75. Forms in five compositions were relaxed again in cells eight times as large, in r²SCAN at the lower cutoff and with no new search. Some bare vacancies then gave their electrons to the band, and fell by 0.4 to 1.5 eV (30% of r²SCAN's gap or more), so the small cell can hold forms that a film wouldn't. They were all three neutral ones whose filled level lay within 0.3 eV of the conduction edge, three of 13 from there to 0.7, and seven of nine at +1 within 0.6, but none of 13 deeper forms. With electrons kept at the defect, 39 levels moved by 0.05 eV (root mean square; 4% of that gap), and 81 formation energies by 0.06, but 20 others, in which more than five atoms move over 0.5 Å, by 0.18 (15%). At the same structures, 16 r²SCAN levels differed in VASP by 0.04 eV, and 40 formation energies by 0.07 (root mean squares; 3 and 5% of the gap). From each method's conduction edge, 29 levels lay on average 0.57 eV higher in r²SCAN than in the RPA with G₀W₀'s edge, and 0.40 higher in HSE06 (19 and 14% of G₀W₀'s gap). DD-PBE0's and HISS's differed from the RPA's by 2 and 5% of it (root mean squares), though their gaps are 17% wider. Where the ionised vacancy barely stays at its site, how far it settles depends on the search. ", "lab_check": "We found no measured thermodynamic level or formation energy of this defect in an amorphous film, so those and their trends with composition are unchecked. In crystalline ZnO, each method makes the vacancy deep, with no stable +1 charge, as is observed. Its filled level's depth there was 32% (1.0 eV) less than its absorption peak's energy in HSE06, which misses our bar of 0.8 eV, and 9 to 11% less in DD-PBE0 and HISS. With no bar set, 53 neutral vacancies' filled levels in amorphous InGaZnO₄ were compared with the mean optical depths of states in two sorts of transistor, which were put down to vacancies only by comparison with DFT. On average HSE06's were 17 and 31% too shallow, DD-PBE0's 36 and 13% too deep, and HISS's within 15%. HSE06's gap of amorphous InGaZnO₄ is 21% under measured ones, and DD-PBE0's and HISS's are 8 to 9% over.", "cell": {"atoms": "Ga72 O108", "side_Å": 12.8, "film's_density_g/cm³": 5.26}, "site": "cell 7, site 179 (Ga3), an O that was chosen at random, apart from its cell's others, but its defect then led to a lower form of the cell, in which it needn't be a typical one", "that_O_in_the_perfect_film": {"its_metals_(and_how_many_O_each_has)": "Ga at 1.84 Å (4 O), Ga at 1.92 Å (4 O), Ga at 1.95 Å (4 O)", "Bader_charge_e": -1.31, "electron's_potential_energy_over_the_mean_at_O_eV": -0.96, "atoms_within_3.5_Å_xyz": "O 0.00 0.00 0.00; Ga -1.08 -1.47 0.21; Ga 1.82 -0.58 0.19; Ga -1.05 1.64 -0.02; O 2.43 0.98 0.90; O -2.29 1.10 1.22; O -0.19 -2.56 1.45; O -1.34 1.95 -1.80; O -1.30 -2.22 -1.49; O 2.34 -1.68 -1.20; O 2.43 -1.68 1.59; O -0.49 3.35 0.58; O -2.58 -2.07 1.02"}, "cell's_gap_eV": {"r²SCAN": 2.34, "HSE06": 3.49, "DD-PBE0": 4.79, "HISS": 4.52, "HSE06, relaxed": 3.51}, "calculated_static_permittivity_in_the_correction": 11.1, "charges": [{"charge": "+2", "starting_structures": "25, of which 7 went to another place or bonding", "has_settled_at_another_O_site": {"its_metals_(and_how_many_O_each_has)": "Ga at 1.84 Å (4 O), Ga at 1.91 Å (5 O), Ga at 1.95 Å (5 O)", "Bader_charge_e": -1.31, "electron's_potential_energy_over_the_mean_at_O_eV": 0.11}, "from_the_chosen_site_Å": 5.25, "film's_change": {"furthest_move": "O by 2.64 Å", "move_over_0.5_Å": "9 O and 3 Ga", "bonds_broken": "7 Ga–O", "bonds_made": "8 Ga–O"}, "atoms_within_3.5_Å_xyz": "Ga 1.34 -0.61 0.91; O 1.08 -1.18 -0.89; O 0.27 0.55 1.98; Ga -0.70 -1.33 -1.46; O -2.07 -0.66 -0.48; Ga -0.01 2.45 1.39; O 0.70 -1.96 1.98; O -0.77 2.76 -0.39; Ga -0.97 -1.33 2.60; O 1.56 2.75 0.46; O 3.15 -0.22 0.99; O -0.70 -0.83 -3.22", "of_which_the_images'_correction_in_r²SCAN_eV": 0.55, "a_lower_form_one_hop_away": {"hop": "the vacancy moves", "barrier_in_r²SCAN_eV": 0.6}}, {"charge": "+1", "starting_structures": "4, of which 1 gave electrons to the conduction band", "trapped_electrons": {"of_the_highest_filled_level": "Ga with 3 O has 23% (and gains 0.39 e), Ga with 4 O has 17% (and gains 0.29 e)", "closest_of_those_metals": "Ga–Ga at 2.73 Å, against 3.04 in the perfect film"}, "film's_change": {"furthest_move": "O by 1.51 Å", "move_over_0.5_Å": "3 O and 1 Ga", "bonds_broken": "3 Ga–O", "bonds_made": "2 Ga–O"}, "trapped_electrons'_Kohn–Sham_level_eV": {"r²SCAN": -1.74, "HSE06": -2.46, "DD-PBE0": -3.63, "HISS": -3.17, "HSE06, relaxed": -2.42}, "of_which_the_images'_correction_in_r²SCAN_eV": 0.09}, {"charge": "0", "starting_structures": "28, of which 1 gave electrons to the conduction band", "trapped_electrons": {"of_the_highest_filled_level": "Ga with 4 O has 21% (and gains 0.63 e), Ga with 3 O has 19% (and gains 0.54 e)", "closest_of_those_metals": "Ga–Ga at 2.43 Å, against 3.04 in the perfect film"}, "has_settled_at_another_O_site": {"its_metals_(and_how_many_O_each_has)": "Ga at 1.98 Å (5 O), Ga at 1.99 Å (5 O), Ga at 2.00 Å (5 O), Ga at 2.01 Å (5 O)", "Bader_charge_e": -1.35, "electron's_potential_energy_over_the_mean_at_O_eV": 0.35}, "from_the_chosen_site_Å": 5.0, "film's_change": {"furthest_move": "O by 1.63 Å", "move_over_0.5_Å": "3 O and 1 Ga", "bonds_broken": "6 Ga–O", "bonds_made": "2 Ga–O"}, "atoms_within_3.5_Å_xyz": "O -0.97 -0.49 0.95; Ga 0.90 -1.15 1.36; Ga 0.90 1.85 0.07; O 1.65 0.56 1.15; Ga 0.50 -0.37 -2.21; Ga -2.13 0.80 0.27; O 0.84 1.33 -1.75; O -0.74 2.32 0.70; O 1.75 -1.36 -1.27; O -1.27 -0.80 -2.08; O 0.51 -2.81 0.64; Ga -1.44 -0.23 2.78; O -2.50 1.80 -1.26; O 0.17 -1.50 3.03", "trapped_electrons'_Kohn–Sham_level_eV": {"r²SCAN": -1.57, "HSE06": -2.31, "DD-PBE0": -3.45, "HISS": -2.96, "HSE06, relaxed": -2.4}}], "notes": ["Adding this defect and undoing it lowered the cell by 1.02 eV in r²SCAN, so the search began again from the lower cell, in which the chosen O may have moved, and all values are counted from that.", "At charge +1, the program warns of unconfirmed_state in r²SCAN, HSE06, DD-PBE0, HISS and relaxed HSE06.", "In r²SCAN, the other charge is the stable one after that hop."], "note_on_the_runs": "A run of rough relaxations has up to four, with the time of all and the steps of the longest.", "run_times": ["rough r²SCAN relaxations of a search, in our DFT code, 99 runs (179 to 180 atoms): 39 to 802 s each on 8 vCPUs (AMD EPYC).", "relaxations with a learned potential, and not DFT, 8 runs (179 atoms): 6 to 9 s each on one shared H100.", "r²SCAN relaxation and single point, in our DFT code, 9 runs (179 to 180 atoms): 148 to 1,822 s each on 8 vCPUs (AMD EPYC, Intel Xeon).", "rough r²SCAN relaxations of a search, in our DFT code, 48 runs (179 to 180 atoms): 82 to 2,120 s each on 4 vCPUs (AMD EPYC, Intel Xeon).", "single points in HSE06, DD-PBE0, HISS, with the search for lower states, in our DFT code, 6 runs (179 to 180 atoms): 35 to 163 s each on one H100.", "HSE06 relaxation and single point, in our DFT code, 6 runs (179 to 180 atoms): 19 to 69 s each on one H100.", "the molecule O₂ in each method, in our DFT code (2 atoms): 46 s on one H200.", "r²SCAN force constants by finite differences, in our DFT code (180 atoms): 248 s on 8 vCPUs (AMD EPYC).", "rough r²SCAN relaxations of a search, in our DFT code (180 atoms): 12 s on one H200.", "single points in r²SCAN, HSE06, DD-PBE0, HISS, with the search for lower states, in our DFT code (180 atoms): 124 s on one H100.", "single points in HSE06, with the search for lower states, in our DFT code (180 atoms): 38 s on one H100.", "r²SCAN relaxation and single point, in our DFT code (180 atoms): 14 s on one H200."]}